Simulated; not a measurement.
{"title": "First ligand exchange, on β-Si₃N₄(0001) with 6.0 OH and 6.0 NH per nm²: InMe₃ binds at O–H and loses Me as CH₄", "sort": "first ligand exchange", "process": "Steps of this sort occur in a precursor's half-cycle of atomic layer deposition. These molecules and this surface are one of many combinations that were calculated for comparison, and need not be a working process.", "equation": "O–H* + InMe₃ → O–InMe₂* + CH₄", "notation": "A star marks what is bound to the surface. Me is methyl.", "surface": "β-Si₃N₄(0001) with 6.0 OH and 6.0 NH per nm²", "molecules": ["InMe₃, trimethylindium (TMIn)", "CH₄, methane"], "series": [{"series": "on several surfaces: InMe₃ binds at X–H and loses Me as CH₄", "what_changes": "the surface", "here": "β-Si₃N₄(0001) with 6.0 OH and 6.0 NH per nm²"}, {"series": "on β-Si₃N₄(0001) with 6.0 OH and 6.0 NH per nm²: MMe₃ binds at O–H and loses Me as CH₄", "what_changes": "the central atom M", "here": "In"}], "method": {"slab": "The slab was cut from the bulk crystal, with five atomic planes. Its lowest layers are held at the bulk's places, and their cut bonds are capped with H. Its top was annealed with the learned potential PET-MAD-S 1.6, and r²SCAN+rVV10 then chose among several forms. The cell has r²SCAN+rVV10's own lattice constants. The crystal's own narrow channels run straight through the slab, to its held back. Its lowest empty level lies at its back. For this record DFT relaxed all but the 60 held atoms of the slab's 150 (Si₄₅N₆₀H₃₆O₉), in a periodic cell of 13.16 by 13.16 Å at 120° (1.50 nm²) that is 25 Å high. Any DFT that went into making the slab beforehand, as for its lattice constants, was done in our DFT code, another plane-wave PAW code.", "dft": "Plane-wave PAW DFT in VASP 6.6.1, with a cutoff of 500 eV, the Γ point alone, Gaussian smearing of 0.01 eV and a dipole correction. Each gas is one molecule in a box, at the same cutoff. The PAW datasets are VASP's C_GW_new, H_GW, In_d, N_GW_new, O_GW_new and Si, whose projectors are applied in real space on slabs. Structures were converged on r²SCAN+rVV10's own forces, to 0.03 eV/Å unless a doubt says otherwise, by our optimiser, in which a learned potential only chooses the next point. Each energy is then a single point from a fresh start, with its total moment held at a whole number. Where a closed shell on a slab had orbitals that polarise easily, or a narrow gap, a start with opposed moments was tried too, and a triplet if that won, if the gap was narrow or, in r²SCAN+rVV10, if one atom had filled and empty levels close together. A molecule with a small gap was tried at other total moments. Other methods began from r²SCAN+rVV10's moments, and on a slab kept an open shell's total. The lowest state is given, and that search can miss a lower one. The values in HSE06-D3(BJ), rev-vdW-DF2 and RPBE are such single points on r²SCAN+rVV10's structures, and not those methods' own minima or saddles. RPBE has no dispersion term, so can put a state that dispersion binds, as it does a large adsorbed molecule, far too high. Short launches in RPBE start each run, seed its spins, and print the charges of r²SCAN+rVV10's orbitals, which they then hold still. Their energies and forces, of which VASP can warn, aren't used.", "search": "Paths were searched with the potential PET-MAD (PET-MAD-S 1.6, learned from r²SCAN without spin), with D3(BJ) added. From 4 choices of reacting atoms it relaxed 218 poses with the bonds half made, tried to climb from 32 of them to saddles, and drove the bonds from 20 other starts, and found 52 paths, repeats included. The choices were of these sorts: at an OH bonded to one Si, with that group's own hydrogen; at an OH bonded to one Si, with that group's own hydrogen, from a start that also touches an OH bonded to one Si. A second learned potential made 149 further searches for saddles and relaxed 200 poses of the adsorbed gas. 6 of the lowest paths were then tried in DFT. The record gives one that runs downhill from the gas if there is one, and otherwise the lowest, preferring those without side reactions. Each saddle has a negative curvature in DFT, and was followed down on both sides. A lower path, or another reaction altogether, may exist. Any barrier between the gas and the path's start wasn't searched for in DFT.", "clusters": "A value “on a cluster” is the slab's in HSE06-D3(BJ), plus the named method's less HSE06-D3(BJ)'s on C3H17InO2Si2, which is cut from each structure around the reacting atoms, with H on its 6 cut bonds. A gas is its own cluster. Those runs are PySCF's, all-electron and scalar-relativistic (X2C), with density fitting and no counterpoise correction. The functionals are in x2c-TZVPPall with added diffuse functions, and the VV10 and rVV10 terms are evaluated on densities that were converged without them. CCSD(T) is on restricted Hartree–Fock orbitals in x2c-TZVPPall, with a frozen core, and without the empty natural orbitals that MP2 and HSE06 hardly fill. MP2 adds those orbitals and the step to x2c-QZVPPall with diffuse functions, without extrapolating. Whatever the cluster leaves out, such as most of a molecule's binding by dispersion, stays the hybrid's. As a test of the cut, the change from r²SCAN+rVV10 to HSE06-D3(BJ) in the barrier differs by 0.03 eV between cluster and slab, or 4% of that value. In six other cases, ωB97M-V's values on a cluster lay a mean 0.07 eV (6%) from its values on the whole slab in our DFT code, mostly binding more, and 0.19 eV (25%) for one adsorption.", "zero_point_terms": "They are harmonic, from the vibrations of 16 atoms at and around the reacting bonds, with all the others held. Each is for r²SCAN+rVV10's own states, and needn't suit a method whose value is between others. DFT's are from central differences of 0.03 Å, which soften the turning of an X–H, so that a free H₂'s or HF's reads up to about 200i cm⁻¹. "}, "known_errors": ["This sort of step missed our check against measurements. Against 4 measured apparent activation energies, of silanes with silica's OH and of water with Al–CH₃, with zero-point terms added, r²SCAN+rVV10 was off by 0.27 eV on average (31% of their mean size), and too low in 2. On the same structures the error was 0.26 eV (30%) in HSE06-D3(BJ), 0.28 eV (33%) in rev-vdW-DF2, 0.48 eV (56%) in RPBE. Of 5 differences over 0.3 eV between those cases, r²SCAN+rVV10 had the right sign in 3, and was off by 0.45 eV (55%) on average. One reference was measured in supercritical CO₂, and one is our slope through two measured rates. No barrier of a metal precursor, or on a nitride, was checked. As a rough test of energies, one molecule's ligand exchanges in r²SCAN+rVV10 released this share of a whole cycle's measured heat, which includes the film's condensation: 72% for Al₂O₃. These checks, and any counts of repeated searches, are from calculations in our DFT code, another code. On our DFT code's structures for 81 cases, VASP's barriers and energies differed from that code's by a mean 0.016 eV in r²SCAN+rVV10 (1.4% of their mean size), by 0.009 eV or less in HSE06-D3(BJ) and RPBE (under 1%), and by 0.031 eV in rev-vdW-DF2 (3%). In the 38 quickest of 64 cases that were repeated whole, r²SCAN+rVV10's values differed by a median 0.013 eV (1%). But three of those searches ended with another path or site, and had values up to fourfold, or 1.5 eV, apart.", "In 97 random steps of this kind, searched with one potential, a second search with twice the tries found a path more than 0.1 eV lower, or one with no barrier, in 16, where barriers averaged 0.9 eV. Three slower ones hadn't ended, and neither search can find a mechanism that wasn't among its routes.", "In our DFT code, a finer k-mesh moved barriers and reaction energies by under 0.01 eV on average (under 1%), and by 0.17 eV at most.", "Energies are electronic ones, extrapolated to no smearing, with no zero-point, thermal or entropy terms and no spin–orbit coupling. They hold for this slab and coverage, and the slab's size wasn't varied for this case."], "reacting_bonds": {"site_and_mechanism": "at an OH bonded to one Si, with that group's own hydrogen", "bonds_to_form": ["H136–C156", "In151–O133"], "bonds_to_break": ["O133–H136", "In151–C156"]}, "outcome": "One saddle was found on the path.", "values": [{"quantity": "barrier", "definition": "The energy of the saddle less that of the adsorbed complex. The path itself starts 0.08 eV above the latter, and no barrier between those two was calculated.", "eV": {"r²SCAN+rVV10": 0.6, "CCSD(T) on a cluster": 0.8, "HSE06-D3(BJ)": 0.65, "rev-vdW-DF2": 0.52, "RPBE": 0.57, "ωB97M-V on a cluster": 0.77}, "agreement": "The slab's 3 methods with dispersion span 0.13 eV, or 22% of r²SCAN+rVV10's value.", "zero_point_term_to_add_eV": {"r²SCAN+rVV10": -0.12}}, {"quantity": "saddle's energy from the gas", "definition": "The energy of the saddle less that of the reactants apart. It's negative where the saddle lies below the gas's level.", "eV": {"r²SCAN+rVV10": -0.21, "CCSD(T) on a cluster": -0.09, "HSE06-D3(BJ)": -0.21, "rev-vdW-DF2": -0.15, "RPBE": 0.72, "ωB97M-V on a cluster": -0.11}, "agreement": "The slab's 3 methods with dispersion agree on the sign, and span 0.06 eV, or 29% of r²SCAN+rVV10's value. RPBE, without dispersion, has the opposite sign to r²SCAN+rVV10.", "zero_point_term_to_add_eV": {"r²SCAN+rVV10": -0.07}}, {"quantity": "reverse barrier", "definition": "The energy of the saddle less that of the path's end.", "eV": {"r²SCAN+rVV10": 1.54, "CCSD(T) on a cluster": 1.71, "HSE06-D3(BJ)": 1.53, "rev-vdW-DF2": 1.52, "RPBE": 1.65, "ωB97M-V on a cluster": 1.66}, "agreement": "The slab's 3 methods with dispersion span 0.02 eV, or 1% of r²SCAN+rVV10's value.", "zero_point_term_to_add_eV": {"r²SCAN+rVV10": -0.13}}, {"quantity": "largest rise", "definition": "Each method's own largest rise from one state to a later one, between the reactants and the products, among the states that it calculated. In r²SCAN+rVV10 it's from the adsorbed complex to the saddle.", "eV": {"r²SCAN+rVV10": 0.6, "CCSD(T) on a cluster": 0.8, "HSE06-D3(BJ)": 0.65, "rev-vdW-DF2": 0.52, "RPBE": 0.72, "ωB97M-V on a cluster": 0.77}, "agreement": "The slab's 3 methods with dispersion span 0.13 eV, or 22% of r²SCAN+rVV10's value.", "zero_point_term_to_add_eV": {"r²SCAN+rVV10": -0.12}}, {"quantity": "adsorption energy", "definition": "The energy of the adsorbed complex less that of the reactants apart. It's negative where the gas binds, before it reacts. Only places near the reacting sites were searched.", "eV": {"r²SCAN+rVV10": -0.81, "CCSD(T) on a cluster": -0.89, "HSE06-D3(BJ)": -0.86, "rev-vdW-DF2": -0.67, "RPBE": 0.14, "ωB97M-V on a cluster": -0.88}, "agreement": "The slab's 3 methods with dispersion agree on the sign, and span 0.19 eV, or 23% of r²SCAN+rVV10's value. RPBE, without dispersion, has the opposite sign to r²SCAN+rVV10.", "zero_point_term_to_add_eV": {"r²SCAN+rVV10": 0.04}}, {"quantity": "reaction energy", "definition": "The energy of the products apart less that of the reactants apart. It's negative where the step releases energy. The surface after was relaxed from this path's end, and may not be in its lowest form.", "eV": {"r²SCAN+rVV10": -1.51, "CCSD(T) on a cluster": -1.58, "HSE06-D3(BJ)": -1.53, "rev-vdW-DF2": -1.49, "RPBE": -1.06, "ωB97M-V on a cluster": -1.54}, "agreement": "The slab's 3 methods with dispersion agree on the sign, and span 0.04 eV, or 3% of r²SCAN+rVV10's value. RPBE, without dispersion, has the same sign as r²SCAN+rVV10.", "zero_point_term_to_add_eV": {"r²SCAN+rVV10": 0.03}}, {"quantity": "reaction energy to the lowest product found", "definition": "The same equation's energy, to the lowest product of a separate search over sites and conformers, which a learned potential proposed and DFT relaxed. No path to that product was calculated. This case's series take this value. Its route or site, before it relaxed: at an OH bonded to one Si, with that group's own hydrogen. In it O133 is bonded to Si85 and In151; In151 is bonded to O133, C152 and C160. It's the lower of the two in r²SCAN+rVV10, but in RPBE the product of the plain reaction energy lies lower.", "eV": {"r²SCAN+rVV10": -1.56, "HSE06-D3(BJ)": -1.55, "rev-vdW-DF2": -1.51, "RPBE": -1.0}, "agreement": "The slab's 3 methods with dispersion agree on the sign, and span 0.05 eV, or 3% of r²SCAN+rVV10's value. RPBE, without dispersion, has the same sign as r²SCAN+rVV10."}, {"quantity": "reaction energy before anything leaves", "definition": "The energy of the path's end less that of the reactants apart.", "eV": {"r²SCAN+rVV10": -1.75, "CCSD(T) on a cluster": -1.8, "HSE06-D3(BJ)": -1.74, "rev-vdW-DF2": -1.67, "RPBE": -0.93, "ωB97M-V on a cluster": -1.77}, "agreement": "The slab's 3 methods with dispersion agree on the sign, and span 0.08 eV, or 5% of r²SCAN+rVV10's value. RPBE, without dispersion, has the same sign as r²SCAN+rVV10.", "zero_point_term_to_add_eV": {"r²SCAN+rVV10": 0.06}}, {"quantity": "desorption energy of what leaves", "definition": "The energy of the products apart less that of the path's end. It includes the surface's relaxation afterwards, and no barrier to it was searched for.", "eV": {"r²SCAN+rVV10": 0.24, "CCSD(T) on a cluster": 0.22, "HSE06-D3(BJ)": 0.21, "rev-vdW-DF2": 0.18, "RPBE": -0.13, "ωB97M-V on a cluster": 0.22}, "agreement": "The slab's 3 methods with dispersion agree on the sign, and span 0.06 eV, or 25% of r²SCAN+rVV10's value. RPBE, without dispersion, has the opposite sign to r²SCAN+rVV10.", "zero_point_term_to_add_eV": {"r²SCAN+rVV10": -0.03}}], "rate_constants": {"about": "log₁₀ of rates in s⁻¹ over one saddle at one site, by harmonic transition-state theory. Each takes its method's energies, and r²SCAN+rVV10's quantum vibrations of the atoms that the zero-point terms cover, with those under 50 cm⁻¹ raised to that. The spread is that of the methods with dispersion. It isn't the whole error, since tunnelling, other paths, anharmonic motion and the other atoms' entropy are left out. None is given where a barrier is too low for the theory, or from a molecule that the method binds by under 3kT. They haven't been checked against measurements, and aren't rates of growth or etching.", "tables": [{"of": "From the gas over the saddle. It's for a free site and an ideal gas at 1 Torr, and holds while adsorbed molecules mostly desorb again. None is given where they would mostly fill the site.", "rates": [{"celsius": 100, "log10_per_second": {"r²SCAN+rVV10": 4.2, "CCSD(T) on a cluster": 2.6, "HSE06-D3(BJ)": 4.2, "rev-vdW-DF2": 3.5, "RPBE": -8.3, "ωB97M-V on a cluster": 2.9}, "spread_in_decades": 1.6}, {"celsius": 200, "log10_per_second": {"r²SCAN+rVV10": 3.6, "CCSD(T) on a cluster": 2.3, "HSE06-D3(BJ)": 3.5, "rev-vdW-DF2": 3.0, "RPBE": -6.3, "ωB97M-V on a cluster": 2.5}, "spread_in_decades": 1.3}, {"celsius": 300, "log10_per_second": {"r²SCAN+rVV10": 3.2, "CCSD(T) on a cluster": 2.1, "HSE06-D3(BJ)": 3.1, "rev-vdW-DF2": 2.6, "RPBE": -5.0, "ωB97M-V on a cluster": 2.3}, "spread_in_decades": 1.1}, {"celsius": 400, "log10_per_second": {"r²SCAN+rVV10": 2.9, "CCSD(T) on a cluster": 2.0, "HSE06-D3(BJ)": 2.8, "rev-vdW-DF2": 2.5, "RPBE": -4.1, "ωB97M-V on a cluster": 2.2}, "spread_in_decades": 0.9}]}, {"of": "From the adsorbed complex over the saddle. The molecule can desorb instead, so this doesn't rank gases by how readily they react.", "rates": [{"celsius": 100, "log10_per_second": {"r²SCAN+rVV10": 6.6, "CCSD(T) on a cluster": 3.9, "HSE06-D3(BJ)": 5.9, "rev-vdW-DF2": 7.7, "RPBE": null, "ωB97M-V on a cluster": 4.3}, "spread_in_decades": 3.8}, {"celsius": 200, "log10_per_second": {"r²SCAN+rVV10": 8.1, "CCSD(T) on a cluster": 5.9, "HSE06-D3(BJ)": 7.5, "rev-vdW-DF2": 8.9, "RPBE": null, "ωB97M-V on a cluster": 6.3}, "spread_in_decades": 3.0}, {"celsius": 300, "log10_per_second": {"r²SCAN+rVV10": 9.0, "CCSD(T) on a cluster": 7.3, "HSE06-D3(BJ)": 8.6, "rev-vdW-DF2": 9.7, "RPBE": null, "ωB97M-V on a cluster": 7.5}, "spread_in_decades": 2.4}, {"celsius": 400, "log10_per_second": {"r²SCAN+rVV10": 9.7, "CCSD(T) on a cluster": 8.2, "HSE06-D3(BJ)": 9.3, "rev-vdW-DF2": 10.3, "RPBE": null, "ωB97M-V on a cluster": 8.4}, "spread_in_decades": 2.1}]}, {"of": "Backwards from the path's end over the saddle. The molecule can desorb instead, so this doesn't rank gases by how readily they react.", "rates": [{"celsius": 100, "log10_per_second": {"r²SCAN+rVV10": -7.2, "CCSD(T) on a cluster": -9.4, "HSE06-D3(BJ)": -7.1, "rev-vdW-DF2": -6.9, "RPBE": null, "ωB97M-V on a cluster": -8.8}, "spread_in_decades": 2.5}, {"celsius": 200, "log10_per_second": {"r²SCAN+rVV10": -3.2, "CCSD(T) on a cluster": -5.0, "HSE06-D3(BJ)": -3.1, "rev-vdW-DF2": -3.0, "RPBE": null, "ωB97M-V on a cluster": -4.4}, "spread_in_decades": 2.0}, {"celsius": 300, "log10_per_second": {"r²SCAN+rVV10": -0.6, "CCSD(T) on a cluster": -2.0, "HSE06-D3(BJ)": -0.5, "rev-vdW-DF2": -0.4, "RPBE": null, "ωB97M-V on a cluster": -1.6}, "spread_in_decades": 1.6}, {"celsius": 400, "log10_per_second": {"r²SCAN+rVV10": 1.3, "CCSD(T) on a cluster": 0.0, "HSE06-D3(BJ)": 1.3, "rev-vdW-DF2": null, "RPBE": null, "ωB97M-V on a cluster": 0.4}}]}]}, "notes": ["HSE06-D3(BJ)'s exact exchange is on VASP's coarser grid (PRECFOCK = Fast). "], "states": {"about": "All of these are r²SCAN+rVV10's, unless a key names another method. An atom's number is its place in the cell, and a bonded neighbour is any atom within about 1.3 times the sum of the covalent radii, which at a saddle can be a mere contact. Energies count from the surface before the step, with any arriving gas far away. An imaginary wavenumber is from DFT's curvature along a direction that the optimiser's model gave, so its size is roughly a lower limit. Stiff vibrations are the harmonic ones above 1300 cm⁻¹, of the atoms around the reacting bonds alone. A slab's gap and edges are those of the whole thin slab at its k-points, surface states and underside included, so they aren't the material's own. Where a molecule has no bound empty level, its LUMO is a state of its box. The dipole is the whole cell's, and is positive where its positive end is on top. Bader's charges are from VASP's smooth valence density, in basins that critic2 found, and in tests lay up to 0.23 e from those of our DFT code (about 6% of Si's, and 10% of H's). ", "in_order": [{"state": "the surface before the step", "is": "a minimum", "lengths_Å": {"O133–H136": 0.97}, "stiff_vibrations_per_cm": [3607], "bonded_neighbours_Å": {"O133": "H136 0.97, Si85 1.63", "H136": "O133 0.97"}, "bader_charges_e": {"O133": -1.49, "H136": 0.67}, "gap_eV": {"r²SCAN+rVV10": 4.63, "HSE06-D3(BJ)": 5.02}, "band_edges_from_the_vacuum_eV": {"r²SCAN+rVV10": {"highest_filled": -6.62, "lowest_empty": -1.99}, "HSE06-D3(BJ)": {"highest_filled": -7.26, "lowest_empty": -2.24}}, "dipole_e_Å": -1.22}, {"state": "the arriving gas", "is": "a molecule of InC₃H₉", "lengths_Å": {"In151–C156": 2.17}, "bonded_neighbours_Å": {"In151": "C152 2.17, C156 2.17, C160 2.17", "C156": "H157 1.09, H158 1.09, H159 1.09, In151 2.17"}, "bader_charges_e": {"In151": 1.19, "C156": -0.28}, "homo_lumo_gap_eV": {"r²SCAN+rVV10": 4.72, "HSE06-D3(BJ)": 5.37}}, {"state": "the adsorbed complex", "is": "a minimum off the path, the lowest that was found with the gas whole, which may lie at another site", "energy_eV": -0.81, "lengths_Å": {"In151–C156": 2.2, "In151–O147": 2.4, "In151–H150": 2.85}, "bonded_neighbours_Å": {"O147": "H150 1.00, Si93 1.65, In151 2.40", "H150": "O147 1.00", "In151": "C160 2.17, C152 2.17, C156 2.20, O147 2.40", "C156": "H159 1.09, H158 1.10, H157 1.10, In151 2.20"}, "bader_charges_e": {"O147": -1.5, "H150": 0.66, "In151": 1.27, "C156": -0.36, "sum over the atoms from the gas": 0.0}, "gap_eV": {"r²SCAN+rVV10": 4.21, "HSE06-D3(BJ)": 4.48}, "dipole_e_Å": -1.1, "other_bonds_since_the_reactants": "O147–In151 formed"}, {"state": "the path's start", "is": "a minimum", "energy_eV": -0.74, "lengths_Å": {"H136–C156": 3.17, "In151–O133": 2.44, "O133–H136": 0.99, "In151–C156": 2.18}}, {"state": "the saddle", "is": "a saddle", "energy_eV": -0.21, "lengths_Å": {"H136–C156": 1.51, "In151–O133": 2.38, "O133–H136": 1.15, "In151–C156": 2.37}, "angles_deg": {"O133–H136–C156": 169, "In151–C156–H136": 61, "H136–O133–In151": 62, "C156–In151–O133": 68}, "imaginary_wavenumber_per_cm": 893, "bonded_neighbours_Å": {"O133": "H136 1.15, Si85 1.62, In151 2.38", "H136": "O133 1.15, In151 2.11", "In151": "H136 2.11, C152 2.14, C160 2.14, C156 2.37, O133 2.38", "C156": "H157 1.09, H159 1.10, H158 1.10, In151 2.37"}, "bader_charges_e": {"O133": -1.5, "H136": 0.53, "In151": 1.29, "C156": -0.44}, "gap_eV": {"r²SCAN+rVV10": 4.64, "HSE06-D3(BJ)": 5.01}, "dipole_e_Å": -0.74}, {"state": "the path's end", "is": "a minimum", "energy_eV": -1.75, "lengths_Å": {"H136–C156": 1.09, "In151–O133": 2.09, "O133–H136": 2.71, "In151–C156": 3.1}, "bonded_neighbours_Å": {"O133": "Si85 1.60, In151 2.09", "H136": "C156 1.09", "In151": "O133 2.09, C152 2.13, C160 2.13", "C156": "H159 1.09, H157 1.09, H136 1.09, H158 1.09"}, "bader_charges_e": {"O133": -1.51, "H136": -0.04, "In151": 1.35, "C156": 0.06}, "gap_eV": {"r²SCAN+rVV10": 4.39, "HSE06-D3(BJ)": 5.0}, "dipole_e_Å": -0.47}, {"state": "the surface after the step", "is": "a minimum", "lengths_Å": {"In151–O133": 2.08}, "bonded_neighbours_Å": {"O133": "Si85 1.61, In151 2.08", "In151": "O133 2.08, C152 2.13, C160 2.13"}, "bader_charges_e": {"O133": -1.51, "In151": 1.33}, "gap_eV": {"r²SCAN+rVV10": 4.01, "HSE06-D3(BJ)": 4.86}, "band_edges_from_the_vacuum_eV": {"r²SCAN+rVV10": {"highest_filled": -5.75, "lowest_empty": -1.74}, "HSE06-D3(BJ)": {"highest_filled": -6.38, "lowest_empty": -1.51}}, "dipole_e_Å": -0.5}, {"state": "the leaving gas", "is": "a molecule of CH₄", "lengths_Å": {"H136–C156": 1.09}, "bonded_neighbours_Å": {"H136": "C156 1.09", "C156": "H136 1.09, H159 1.09, H158 1.09, H157 1.09"}, "bader_charges_e": {"H136": -0.04, "C156": 0.07}, "homo_lumo_gap_eV": {"r²SCAN+rVV10": 9.68, "HSE06-D3(BJ)": 10.15}}]}, "structures": {"about": "Positions in Å of the reacting groups and the atoms that hold them, with the vacuum along +z. The slab is periodic in its plane, so two bonded atoms may be printed a cell apart. The minima and saddles are r²SCAN+rVV10's.", "the path's start": "Si85 1.52 2.23 12.99; O133 2.00 1.31 14.27; H136 1.88 0.35 14.04; In151 2.39 1.27 16.68; C152 2.28 3.41 17.03; H153 3.14 3.92 16.59; H154 2.27 3.61 18.10; H155 1.37 3.82 16.60; C156 0.65 -0.02 16.94; H157 -0.24 0.42 16.49; H158 0.43 -0.18 18.00; H159 0.82 -1.00 16.49; C160 4.29 0.25 16.32; H161 4.34 -0.69 16.88; H162 4.36 -0.01 15.26; H163 5.17 0.84 16.58", "the saddle": "Si85 1.55 2.21 13.02; O133 2.11 1.39 14.30; H136 1.47 0.89 15.12; In151 2.69 1.79 16.58; C152 2.04 3.78 17.03; H153 2.83 4.49 16.78; H154 1.80 3.87 18.09; H155 1.16 4.01 16.43; C156 0.80 0.38 16.37; H157 -0.20 0.83 16.27; H158 0.92 0.19 17.45; H159 0.78 -0.63 15.94; C160 4.36 0.45 16.67; H161 4.45 0.05 17.68; H162 4.18 -0.38 15.99; H163 5.30 0.94 16.41", "the path's end": "Si85 1.55 2.19 13.04; O133 2.12 1.36 14.29; H136 0.98 -0.41 16.01; In151 2.38 1.86 16.31; C152 0.81 3.16 16.92; H153 0.96 4.14 16.47; H154 0.77 3.25 18.01; H155 -0.13 2.75 16.56; C156 0.44 -0.47 16.96; H157 -0.52 0.05 16.87; H158 1.01 -0.04 17.79; H159 0.27 -1.52 17.16; C160 4.16 0.77 16.74; H161 4.24 0.52 17.80; H162 4.13 -0.15 16.15; H163 5.04 1.34 16.45"}, "run_times": ["search for the step's paths with the learned potential PET-MAD and D3(BJ) (163 atoms): 4,405 s on 16 vCPUs (AMD EPYC).", "first guesses at the step's saddles with the learned potential PET-MAD and D3(BJ) (163 atoms): 814 s on 16 vCPUs (AMD EPYC).", "searches for saddles and their ends with a learned potential, and not DFT, 3 runs (163 atoms): 15 to 135 s each on one shared H100.", "relaxations with a learned potential, and not DFT, 2 runs (158 to 163 atoms): 40 to 45 s each on one shared H100.", "checks of the proposed structures with the learned potential PET-MAD and D3(BJ), 2 runs (163 atoms): 60 to 405 s each on 8 vCPUs (AMD EPYC).", "search for the lowest product with the learned potential PET-MAD and D3(BJ) (163 atoms): 378 s on 16 vCPUs (Intel Xeon).", "single points of a molecule or a capped cluster in HSE06-D3(BJ), ωB97M-V, r²SCAN+rVV10, in a triple-zeta basis, in PySCF, 7 runs (5 to 25 atoms): 9 to 235 s each on 8 vCPUs (AMD EPYC).", "CCSD(T) of a molecule or a capped cluster in a triple-zeta basis, with MP2 in a quadruple-zeta one, in PySCF, 3 runs (5 to 13 atoms): 7 to 84 s each on 8 vCPUs (AMD EPYC).", "CCSD(T) of a molecule or a capped cluster in a triple-zeta basis, with MP2 in a quadruple-zeta one, in PySCF, 4 runs (20 to 25 atoms): 515 to 1,744 s each on 16 vCPUs (AMD EPYC, Intel Xeon)."]}